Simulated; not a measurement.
{"material": "amorphous Ta₈₀Al₁₂Nb₈ oxide", "nominal_atomic_percent": {"Al": 3.55, "Nb": 2.37, "O": 70.41, "Ta": 23.67}, "how_its_cells_were_made": "The learned potential PET-MAD-S 1.6 cooled 6 melts of about 101 atoms (starting temperature 3900 to 4500 K) at 86 to 98 K/ps, with its pressure corrected to DFT's, to 45% of their starting temperature, and then to 300 K in a few ps. VASP, in r²SCAN+rVV10 without spin, then relaxed each glass's atoms and volume at 0 K. Springs kept the hot anions from pairing. So fast a quench leaves more disorder than a real glass has, and the composition may really crystallise or unmix.", "cell": "Number 6 of 6. One cell's values scatter about the glass's.", "atoms_in_the_cell": {"Al": 4, "Nb": 2, "O": 71, "Ta": 24}, "structure": {"method": "A learned potential's quench, last relaxed in r²SCAN+rVV10 by our DFT code.", "cubic_cell_side_angstrom": 10.951, "positions_angstrom": {"Al": [[2.21, 9.02, 7.87], [0.91, 5.01, 4.85], [6.1, 0.33, 3.62], [2.58, 6.71, 0.89]], "Nb": [[0.03, 7.48, 9.51], [7.51, 8.49, 1.7]], "O": [[6.08, 9.47, 0.58], [4.43, 0.09, 6.85], [9.79, 5.89, 9.66], [3.64, 2.98, 8.75], [2.67, 4.98, 1.15], [7.41, 1.53, 3.84], [4.2, 7.29, 0.48], [10.74, 0.15, 4.91], [3.38, 10.5, 0.72], [8.82, 7.84, 2.99], [0.03, 9.22, 10.33], [8.84, 9.3, 0.57], [7.22, 0.69, 6.23], [5.61, 4.95, 1.2], [9.95, 5.85, 4.8], [1.97, 1.58, 10.7], [1.45, 6.94, 10.52], [5.75, 1.0, 1.91], [9.78, 1.85, 6.6], [7.65, 3.66, 6.22], [8.87, 8.51, 6.34], [1.09, 4.06, 9.25], [2.21, 10.0, 9.31], [9.44, 3.11, 9.99], [1.87, 10.26, 6.62], [7.05, 7.14, 4.97], [2.25, 9.94, 3.75], [7.38, 6.95, 0.51], [9.1, 5.01, 1.44], [9.99, 0.94, 2.43], [4.71, 1.25, 4.43], [10.66, 0.68, 10.32], [6.08, 7.23, 9.0], [5.61, 4.65, 7.45], [6.3, 1.98, 8.24], [6.25, 9.09, 6.97], [5.16, 10.94, 9.39], [2.18, 1.18, 4.84], [7.74, 6.24, 7.2], [0.77, 4.04, 6.28], [0.34, 4.72, 3.12], [6.12, 8.05, 2.84], [0.81, 7.88, 7.92], [6.95, 4.6, 9.95], [10.26, 10.5, 8.01], [3.96, 7.07, 3.65], [7.58, 4.98, 3.99], [5.21, 9.93, 4.33], [7.57, 2.91, 1.68], [0.87, 10.28, 1.69], [1.09, 1.81, 7.98], [0.16, 8.41, 4.45], [1.82, 7.44, 2.28], [3.59, 8.0, 8.09], [2.8, 5.38, 7.56], [5.04, 6.56, 6.1], [2.37, 4.1, 4.1], [9.46, 3.0, 4.09], [1.64, 1.86, 2.5], [3.5, 8.69, 5.46], [7.51, 10.34, 2.7], [0.39, 3.44, 0.87], [5.31, 4.17, 4.79], [9.04, 8.28, 9.11], [3.98, 3.06, 2.5], [5.27, 2.43, 10.8], [8.12, 0.66, 0.08], [7.66, 10.21, 8.73], [4.49, 5.31, 9.63], [3.35, 2.93, 6.33], [1.69, 6.51, 5.14]], "Ta": [[2.16, 7.9, 4.03], [7.64, 8.05, 7.79], [2.01, 3.6, 7.59], [3.91, 3.01, 4.6], [8.31, 2.12, 5.52], [1.8, 3.75, 2.21], [4.34, 6.35, 7.91], [8.25, 1.04, 1.93], [9.23, 4.64, 3.3], [3.44, 10.72, 5.27], [9.46, 7.7, 4.74], [5.28, 7.97, 4.59], [0.42, 2.59, 10.17], [1.52, 10.68, 10.88], [5.63, 3.14, 1.52], [5.66, 6.39, 10.77], [6.14, 0.04, 7.69], [9.22, 10.27, 9.93], [5.1, 0.02, 0.28], [6.68, 5.35, 5.79], [0.86, 0.36, 3.32], [0.24, 0.51, 6.81], [5.38, 3.42, 8.93], [8.72, 4.7, 10.57]]}}, "density": {"method": "The volume that VASP's r²SCAN+rVV10 gave after the learned potential's quench.", "known_error": "It was 4% from the measured density (root mean square) in 45 oxide glasses and dense films.", "g_per_cm3": 7.3}, "thermal_conductivity": {"method": "Calculated by the harmonic theory of Allen and Feldman, in r²SCAN+rVV10 without spin, by our plane-wave PAW DFT code. That relaxed the cell's atoms again at its volume, to 0.003 eV/Å, and found its force constants by perturbation theory, at 500 eV and Γ. They were interpolated to 4×4×4 wavevectors, with the long-ranged forces of the Born charges. A mode's diffusivity sums its couplings to the others by the heat flux, and we gave that sum's delta function a Gaussian's standard deviation of 1.2 meV, which is four spacings of the lower half of the modes. The modes have Bose–Einstein statistics, and the structure is frozen at every temperature. Anharmonicity, the long free paths of sound waves, any electrons' heat and a film's interfaces are left out.", "known_error": "It usually reads low, and it failed its check on films. For about 55 bulk oxide glasses at room temperature, it gave a median 0.8 of the measured value, and 0.65 to 1.1 for eight in ten. About a quarter of those were measured as diffusivities, which we multiplied by our own heat capacities. For 19 oxide and nitride films the median was 0.8 too, but that range was 0.5 to 1.6, and it predicted the changes between one laboratory's films no better than assuming none. In–Zn and In–Ga–Zn oxides read 0.45 to 0.75, and no oxide of Hf or Zr could be checked. Other temperatures are nearly unchecked, and the cold values can be much lower still, as Si₃N₄'s was at 100 K.", "cautions": ["Some of these results are doubtful; see the notes after them."], "at_300_k_w_per_m_k": 0.706, "along_x_y_and_z_at_300_k_w_per_m_k": [0.727, 0.659, 0.732], "by_temperature_w_per_m_k": {"100 K": 0.363, "150 K": 0.491, "200 K": 0.584, "250 K": 0.654, "300 K": 0.706, "400 K": 0.776, "500 K": 0.817, "600 K": 0.843}, "notes_on_the_results": {"cautions": ["In this cell, some interpolated modes away from Γ are imaginary, and are left out."]}}, "dielectric_response": {"method": "Perturbation theory in r²SCAN+rVV10 by our DFT code, on a shifted 2×2×2 mesh, with the ions' part from the harmonic modes at Γ. One soft mode can dominate that part in a cell.", "known_error": "These weren't themselves checked against measurements. In 356 oxide cells both constants were a median 2% above those of a method in VASP, whose static constant erred by about 25% against measured oxides. That one was 1.6 to 1.8 times too high for five of nine films with much La or Zr, and only 0.4 to 0.6 of the four highest measured constants, those of Nb₂O₅, SrTa₂O₆, LaLuO₃ and a bismuth borate.", "electronic_dielectric_constant": 4.32, "static_dielectric_constant": 18.1, "mean_born_charges_e": {"Al": 3.41, "Nb": 6.5, "O": -2.43, "Ta": 6.07}}, "run_times": ["r²SCAN+rVV10 relaxation, perturbation theory with a field and Allen–Feldman sums in our DFT code (101 atoms): 531 s on 16 vCPUs (AMD EPYC)."]}